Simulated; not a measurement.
{"formula": "Y4C7", "space_group": "P2_1/c", "property": "point defect", "of": {"defect": "N on C's site", "site": ["C", "2a", 0, 0, 0]}, "method": {"name": "r²SCAN supercell at one k-point, searched from several starting structures in PBEsol, corrected for its size, and set against HSE06's band edges, with the energies of the states that are stable or nearly so from a larger supercell of 220 atoms", "program": "VASP 6.6.1, with our DFT code for the band edges and the permittivity, and pydefect 0.10.1 for the correction", "known_error": "Twenty donors' levels were 0.15 eV from measured ones on average, but the seven deeper than 0.1 eV were 0.4 off and the worst 1.4; formation energies were 0.5 eV off for Schottky and Frenkel pairs, nearly all in halides, and a like calculation of neutral oxygen vacancies was 0.8 eV off; those tests had no larger supercell and no host whose gap r²SCAN closes."}, "notes": ["N₂ is taken as no richer than at 1000 K and 1 bar, and all else is at 0 K."], "caution": "Some of these results are doubtful; see the notes after them.", "structure": {"cell": {"a": 3.712, "b": 13.71, "c": 6.471, "beta": 104.61}, "sites": [["Y", "4e", 0.0542, 0.1632, 0.1605], ["Y", "4e", 0.3675, 0.0553, 0.7397], ["C", "2a", 0, 0, 0], ["C", "4e", 0.2667, 0.6049, 0.0495], ["C", "4e", 0.3805, 0.6964, 0.0472], ["C", "4e", 0.4674, 0.2162, 0.9237]], "relaxed_in": "r²SCAN", "starting_structure": "a calculated one from the Materials Project"}, "values": {"host_band_gap_eV": 0.3, "stable_charges": [1, 0], "transition_levels": [{"charges": "+1/0", "above_valence_band_eV": 0.3, "below_conduction_band_eV": 0.0, "kind": "shallow donor"}], "formation_energy_with_fermi_level_at_valence_band_top_eV": {"+1": -0.7, "0": -0.4}, "formation_energy_with_fermi_level_in_mid_gap_eV": -0.55, "growth_for_these_energies": {"favours_the_defect": "most", "chemical_potentials_from_elements_at_0_K_eV": {"N": -2.69, "C": 0.0}, "in_equilibrium_with": ["elemental C", "solid YN from the Materials Project"]}}, "ground_state": {"method": "r²SCAN", "program": "our DFT code", "energy_above_hull_meV_per_atom": 0, "magnetic_order": "none"}, "notes_on_the_results": {"notes": ["Its formation energy is below zero at every Fermi level, so either the crystal takes up this defect in bulk, or a competing phase that would limit it isn't listed.", "Charges from +1 to −1 were calculated, in a supercell of 110 atoms whose images lie 11.0 Å apart. There, at one mean-value k-point, away from Γ, VASP relaxed 34 defect structures with PBEsol, and then, with r²SCAN, the best at each charge that the defect held. A relaxation stops, often at its first step in the second functional, once it is predicted to gain under 4 meV more in the first or 8 meV in the second, and that gain is counted. One that runs out of steps may have up to 50 meV left. The size correction (after Kumagai and Oba) uses a static permittivity of 25 to 53 by axis, from our DFT code's perturbation theory with r²SCAN. That functional gives this crystal next to no gap, so the permittivity is a rough one, from a coarse k-mesh that avoids the points of high symmetry. Each of three sites of C had its own search through the charges. The numbers here are for the site C1, on which the defect costs least in r²SCAN, to within 0.05 eV, at a charge of +1. Of the four sites that C has, only three were calculated.", "Aligned by the mean electrostatic potential, HSE06's valence-band top lies 0.24 eV below r²SCAN's, and its conduction-band bottom 0.01 eV above r²SCAN's, whose gap is 0.05 eV with the supercell's settings. Unless it is said below, a deep level stays put while those edges move, so its depth changes by that edge's shift.", "With r²SCAN, VASP also relaxed the states that are stable or nearly so in a larger supercell, of 220 atoms whose images lie 14.8 Å apart, and corrected them likewise. That changed their energies by −0.01 eV at +1. The results include those changes, while the structures and any other state's energy are the first cell's. Counting from the valence-band top, the first cell alone gave (+1/0) shallow, under 0.01 eV from the conduction-band bottom by a hydrogen-like model.", "The level (+1/0) is shallow: no deeper state of its electron was found by a search that began in PBEsol, and a hydrogen-like model with a calculated band mass of 0.24 free-electron masses binds it by under 0.01 eV.", "At a charge of +1, it has 6 Y at 2.40 to 2.68 Å, where C had 6 Y at 2.45 to 2.63 Å.", "At a charge of −1 the extra electrons spread widely from each of the search's usual starting structures that settled in PBEsol, whose conduction band lies too low. So four distorted starting structures were relaxed again at a k-point where that band lies 0.47 eV higher. None gave a settled structure with those electrons localised in the gap. A DX centre isn't ruled out.", "The levels on the other sites are only for information, and are from r²SCAN's energies in the first supercell, counted from HSE06's valence-band top. On C4 it costs 1.07 eV more in mid-gap, and has (+1/0) shallow, under 0.01 eV from the conduction-band bottom by a hydrogen-like model. On C3 it costs 3.12 eV more in mid-gap, and has (+1/0) shallow, under 0.01 eV from the conduction-band bottom by a hydrogen-like model.", "With so narrow a gap in r²SCAN the bands are far from parabolic, so the band mass is rough, and so is a shallow level's depth. Only the nearest neighbours are listed, so longer bonds may be left out. An element's sites are numbered in the order in which the structure lists them.", "Another form of this crystal is 4 meV per atom lower, so this one may be unstable to a distortion that this supercell can't hold.", "The remaining notes are on the crystal's structure and ground state.", "The ground state's bands, in r²SCAN, touch or overlap only slightly, and that functional can close a real gap."]}, "run_times": {"this_property": ["Our DFT code, r²SCAN single point (22 atoms, 30 k-points): 10 s on 4 vCPUs (AMD EPYC).", "Our DFT code, r²SCAN single point (22 atoms, 120 k-points): 8 s on 16 vCPUs (AMD EPYC).", "Our DFT code, r²SCAN single point with band energies, 3 runs (22 atoms): from 8 s (72 k-points, bands at 4 k-points) to 21 s (80 k-points, bands at 149 k-points) on 16 vCPUs (AMD EPYC), summing to 39 s.", "Our DFT code, HSE06 single point with band energies, 2 runs (22 atoms, 56 k-points): 4.2 min (bands at 5 k-points) and 4.7 min (bands at 3 k-points) on 16 vCPUs (AMD EPYC).", "Our DFT code, r²SCAN DFPT permittivity and Born charges with their ground state (22 atoms, 24 k-points): 1.9 min on 16 vCPUs (AMD EPYC).", "Our DFT code, r²SCAN DFPT Γ-point phonons with their ground state (22 atoms, 24 k-points): 13 min on 16 vCPUs (AMD EPYC).", "pydefect, finite-size charge corrections, 33 runs: 2 to 4 s each on 4 vCPUs (AMD EPYC), summing to 89 s.", "Its runs, timed or not, include those on the perfect crystal, and any on an element, but not those behind its hull of competing phases."]}}